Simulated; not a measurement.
{"formula": "Fr2LiAcCl6", "space_group": "Fm-3m", "property": "electric field gradients and quadrupole couplings", "method": {"name": "r²SCAN+rVV10", "program": "dft", "known_error": "In our tests on 74 crystals, 83 quadrupole couplings of various elements lay typically 10% from the measured ones, and within 25% four times in five, though small ones can be far off."}, "notes": ["The gradients are for atoms at rest. Vzz is the tensor's principal value of largest size. A coupling is the size of eQVzz/h, for the isotope's tabulated quadrupole moment Q (Stone, IAEA, INDC(NDS)-0833, 2021).", "The values leave out spin–orbit coupling.", "The remaining notes are on the crystal's structure and ground state.", "Nearly all the compounds of Fr from which the hull is built are copies of like elements' compounds, so a missing competing phase is likelier than usual.", "The gap of a halide in r²SCAN+rVV10 is typically 25 to 35% too narrow, by our tests."], "structure": {"cell": {"a": 10.822}, "sites": [["Fr", "8c", 0.25, 0.25, 0.25], ["Li", "4a", 0, 0, 0], ["Ac", "4b", 0.5, 0.5, 0.5], ["Cl", "24e", 0.2369, 0, 0]], "relaxed_in": "r²SCAN+rVV10", "starting_structure": "a guess, made by putting other elements into another crystal's structure, with its cell estimated from like compounds, by learned potentials and a fit to DFT's volumes"}, "values": {"sites": {"Fr": {"Vzz_1e21_V_per_m2": 0.0}, "Li": {"Vzz_1e21_V_per_m2": 0.0}, "Ac": {"Vzz_1e21_V_per_m2": 0.0}, "Cl": {"Vzz_1e21_V_per_m2": 2.01, "asymmetry": 0.0, "Vzz_axis": "along ⟨100⟩ (along its bonds to Ac and Li)", "isotope": "35Cl", "quadrupole_coupling_size_MHz": 3.97, "highest_NQR_line_MHz": 1.99}}}, "ground_state": {"method": "r²SCAN+rVV10", "program": "dft", "energy_above_hull_meV_per_atom": 27, "magnetic_order": "none"}, "notes_on_the_results": {"notes": ["Among the atoms of Cl, Vzz lies along 3 different directions.", "By Löwdin's projections, Cl's p orbital along the axis of Vzz holds 1.82 electrons, and the two across it 1.88 each on average. These counts move charge from anions to cations, so they compare only between sites with like neighbours, and to about 0.03 electron. In our tests an imbalance of under 0.2 electron followed the gradient poorly."]}, "run_times": {"this_property": ["r²SCAN+rVV10 single point with electric field gradients (10 atoms, 5×5×5 k-mesh): 33 s on 4 vCPUs (Intel Xeon).", "r²SCAN+rVV10 single point (10 atoms, 5×5×5 k-mesh): 27 s on 4 vCPUs (Intel Xeon).", "Together these used 4.0 vCPU-minutes."]}}